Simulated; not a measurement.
{"formula": "Mo3Al2C", "space_group": "P4_132", "property": "core-level binding energy in X-ray photoemission", "of": {"line": "C 1s"}, "method": {"name": "HSE06 without the valence electrons' spin–orbit coupling, with a core electron lifted to the Fermi level on one atom in a supercell of 48 atoms, and the valence electrons relaxed (ΔSCF)", "program": "dft", "known_error": "In our tests without moments, this calculation in HSE06 missed 25 measured lines of B to Ti by 0.45 eV on average, mostly on the low side."}, "notes": ["The energies are the calculation's own, with no measured line to set their scale. In the supercell, the DFT code's search for a lower state of the electrons was off. Satellites, vibrations and surfaces are left out."], "values": {"binding_energy_from_the_fermi_level_eV": 282.83, "counted_from": "the Fermi level"}, "structure": {"cell": {"a": 6.853}, "sites": [["Mo", "12d", 0.125, 0.2015, 0.4515], ["Al", "8c", 0.0668, 0.0668, 0.0668], ["C", "4a", 0.375, 0.375, 0.375]], "relaxed_in": "r²SCAN", "starting_structure": "a calculated one from the Materials Project"}, "ground_state": {"method": "r²SCAN", "program": "dft", "energy_above_hull_meV_per_atom": 61, "magnetic_order": "none"}, "notes_on_the_results": {"notes": ["The same calculation in plain r²SCAN gives 283.04 eV. Part of that difference is the core's own, and alike in all of the element's crystals."]}, "run_times": {"this_property": ["HSE06 single point (24 atoms, 128 k-points): 2.1 min on 16 vCPUs (AMD EPYC).", "HSE06 ΔSCF core-level binding energy from a ground state and a spin-polarised core-hole run (48 atoms, 4×4×4 k-mesh): 54 min on 32 vCPUs (AMD EPYC).", "r²SCAN single point (24 atoms, 128 k-points): 9 s on 4 vCPUs (AMD EPYC).", "r²SCAN ΔSCF core-level binding energy from a ground state and a spin-polarised core-hole run (48 atoms, 4×4×4 k-mesh): 56 s on 16 vCPUs (AMD EPYC).", "Together these used 29 vCPU-hours."]}}